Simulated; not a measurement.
{"formula": "BaPdAs2", "space_group": "Cmcm", "property": "relaxed structure and formation energy", "method": {"name": "r²SCAN", "program": "dft", "known_error": "On compounds other than oxides and halides in our tests, it missed measured formation enthalpies by 0.06 eV per atom and volumes by 1.6% on average. Its competing phases and elements may have used any of our builds. Put on one zero, their energies agreed within 0.13 meV per atom in nine of ten, but about one magnetic run in fifty ended in another state."}, "notes": ["A learned potential took the relaxation's first steps, and DFT finished it. No distortion of lower symmetry was looked for, except any that an order of spins or orbitals brings, so the crystal may be unstable against one.", "The hull is built from a list of measured and predicted phases of these elements, in the same method. Most of those were relaxed by a learned potential and then loosely by DFT, which in a few left the potential's cell as it was.", "In our tests the cohesive energies of 22 transition metals missed by 0.4 eV per atom on average, and a compound carries its elements' errors in proportion.", "The states at the Fermi level are averaged over about 0.1 eV.", "A label such as As1 counts that element's sites, in the structure's order.", "The formation energy is relative to bcc Ba, fcc Pd (ferromagnetic in r²SCAN, unlike the real metal; the moments lower that metal by about 10 meV per Pd atom) and black As (not its usual form).", "Our list of phases has no other structure of this formula, so none was compared."], "structure": {"cell": {"a": 4.727, "b": 17.349, "c": 4.608}, "sites": [["Ba", "4c", 0, 0.1055, 0.25], ["Pd", "4c", 0, 0.3126, 0.25], ["As", "4c", 0, 0.4619, 0.25], ["As", "4c", 0, 0.7498, 0.25]], "relaxed_in": "r²SCAN", "before_relaxation": {"source": "a calculated one from the Materials Project", "space_group": "Cmcm", "cell": {"a": 4.745, "b": 17.358, "c": 4.618}, "sites": [["Ba", "4c", 0, 0.1055, 0.25], ["Pd", "4c", 0, 0.3119, 0.25], ["As", "4c", 0, 0.4614, 0.25], ["As", "4c", 0, 0.7495, 0.25]]}}, "values": {"formation_energy_eV_per_atom": -0.925, "energy_above_hull_meV_per_atom": 0, "cohesive_energy_eV_per_atom": 3.89, "band_gap_eV": 0.0, "states_at_fermi_level_per_eV_per_atom": 0.3, "unenhanced_sommerfeld_coefficient_mJ_per_K2_per_mol_of_atoms": 0.7, "density_g_per_cm3": 6.92, "volume_Å3_per_atom": 23.62, "magnetic_order": "none", "dimensions_of_bonding": 3, "is_polar": false, "nearest_neighbours_Å": {"Pd–As": 2.55, "Ba–As": 3.41}, "neighbours": {"Ba": "10 As at 3.41 to 3.50 Å", "Pd": "5 As (2 at 2.55, 1 at 2.59 and 2 at 2.60 Å) [distorted PdAs₅ square pyramid]", "As1": "1 Pd at 2.59 Å, 2 As at 2.66 Å and 6 Ba (2 at 3.43 and 4 at 3.50 Å)", "As2": "4 Pd (2 at 2.55 and 2 at 2.60 Å) and 4 Ba (2 at 3.41 and 2 at 3.44 Å)"}, "shortest_distances_of_other_pairs_Å": {"Ba–Pd": 3.59, "Pd–Pd": 3.95}, "lowest_mixture_of_other_formulas": [{"formula": "BaPd2As2", "space_group": "I4/mmm", "share_of_atoms": 0.375, "formation_energy_eV_per_atom": -0.852, "structure_is_from": "the Materials Project"}, {"formula": "Ba3As4", "space_group": "Fdd2", "share_of_atoms": 0.35, "formation_energy_eV_per_atom": -1.203, "structure_is_by_analogy": true}, {"formula": "BaPd4As6", "space_group": "C2/c", "share_of_atoms": 0.275, "formation_energy_eV_per_atom": -0.605, "structure_is_by_analogy": true}], "energy_above_that_mixture_meV_per_atom": -18}, "notes_on_the_results": {"notes": ["Through its 10 As, Ba shares faces with 6 Ba and 5 Pd, edges with 8 Ba, and corners with 4 Ba and 6 Pd. Through its 5 As, Pd shares faces with 5 Ba, edges with 4 Pd, and corners with 6 Ba and 4 Pd (Pd–As–Pd 130°).", "The relaxed crystal is itself among the listed phases, one from the Materials Project, and the Materials Project or the COD lists a sample in its space group.", "No moments survive from a start with parallel spins.", "Its electrons could fill whole bands, but these overlap the next by at least 1.27 eV."]}, "run_times": {"relaxation_and_ground_state": ["r²SCAN single point, 4 runs (8 atoms): from 10 s (160 k-points, light settings) to 24 s (512 k-points) on 4 vCPUs (AMD EPYC), summing to 66 s.", "r²SCAN relaxation, 2 runs (8 atoms): 11 s (224 k-points, 5 steps) and 15 s (512 k-points, 4 steps) on 16 vCPUs (AMD EPYC).", "r²SCAN single point with band energies (8 atoms, 280 k-points, bands at 214 k-points): 20 s on 16 vCPUs (AMD EPYC).", "Together these used 17 vCPU-minutes."]}}